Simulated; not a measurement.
{"formula": "Ag2HgSnTe2S2", "space_group": "Fmm2", "property": "Seebeck coefficient against doping and temperature", "of": {"carriers": "electrons"}, "method": {"name": "Boltzmann equation at a constant relaxation time, on HSE06's bands with spin–orbit coupling, as our own script fitted them to its levels and r²SCAN's", "program": "The DFT code and BoltzTraP2 26.3.1", "known_error": "In our tests on five undoped semimetals at 300 K, it had the wrong sign in two, and missed the measured coefficients by 8 to 79 μV/K, while it gave another, Fe₂VAl, a false gap of about 1 eV. In later tests with the DFT code on ScAs and WSi₂, whose bands overlap by over 1 eV, it had the right signs, and missed their small coefficients by up to 7 μV/K. In our tests on 16 doped crystals with gaps under 1 eV in r²SCAN, it missed 66 measured coefficients by 20 μV/K in the median, and nine in ten by under 70."}, "notes": ["BoltzTraP2 interpolated the bands from 379 k-points that symmetry leaves distinct, and misses further points near the edges by about 2 meV.", "The undoped values hang on the gap, and the coefficient above all on the assumption that electrons and holes have the same relaxation time. At 300 K they hold only for a perfect crystal, since a real one's defects can outnumber so few carriers.", "Each mass is that of one parabolic band with as many electrons and the same conductivity or Seebeck coefficient. Those are of the electrons alone, and count the undoped crystal's own among them.", "The values without an axis are for grains of all orientations side by side.", "While one sign of carrier conducts, the coefficient depends on how the relaxation time changes with energy, and not on its length. The second set of values has scattering in proportion to the density of states, which in doped crystals missed measurements by more, nearly always falling short, and sometimes had the wrong sign.", "Doping only moves the Fermi level in the static crystal's bands, which is crude at 10²¹ per cm³. Phonon drag and polarons are left out, and whether the crystal can be so doped or so heated isn't calculated.", "The remaining notes are on the crystal's structure and ground state.", "r²SCAN+rVV10 puts Cu's and Ag's filled d levels too high, so such a compound's gap is typically 0.6 to 1.1 eV too narrow, and can close."], "caution": "Some of these results are doubtful; see the notes after them.", "values": {"net_doping_per_cm3": [1e+18, 1e+19, 1e+20, 1e+21], "seebeck_coefficient_microvolt_per_K": {"300 K": [-196, -70, -38, null], "600 K": [-198, -134, -72, null], "900 K": [-104, -160, -106, null]}, "seebeck_coefficient_with_scattering_by_density_of_states_microvolt_per_K": {"300 K": [-143, -28, 7, null], "600 K": [-194, -66, 13, null], "900 K": [-147, -95, 5, null]}, "seebeck_coefficient_by_axis_microvolt_per_K": {"a": {"300 K": [-182, -68, -41, null], "600 K": [-109, -129, -78, null], "900 K": [42, -116, -113, null]}, "b": {"300 K": [-203, -70, -36, null], "600 K": [-258, -135, -69, null], "900 K": [-223, -185, -102, null]}, "c": {"300 K": [-204, -72, -36, null], "600 K": [-250, -137, -69, null], "900 K": [-206, -183, -102, null]}}, "conductivity_over_relaxation_time_1e18_per_ohm_m_s": {"300 K": [0.24, 2.0, 12, null], "600 K": [0.33, 1.8, 11, null], "900 K": [1.1, 1.9, 11, null]}, "conductivity_over_relaxation_time_by_axis_1e18_per_ohm_m_s": {"a": {"300 K": [0.27, 2.1, 11, null], "600 K": [0.38, 1.9, 11, null], "900 K": [1.4, 2.0, 11, null]}, "b": {"300 K": [0.25, 2.0, 12, null], "600 K": [0.31, 1.9, 12, null], "900 K": [0.92, 1.9, 11, null]}, "c": {"300 K": [0.22, 1.9, 12, null], "600 K": [0.3, 1.8, 11, null], "900 K": [0.9, 1.8, 11, null]}}, "undoped_seebeck_coefficient_microvolt_per_K": {"300 K": -269, "600 K": -127, "900 K": -86}, "undoped_seebeck_coefficient_with_scattering_by_density_of_states_microvolt_per_K": {"300 K": -483, "600 K": -233, "900 K": -153}, "undoped_seebeck_coefficient_by_axis_microvolt_per_K": {"a": {"300 K": -58, "600 K": 47, "900 K": 73}, "b": {"300 K": -509, "600 K": -283, "900 K": -226}, "c": {"300 K": -425, "600 K": -253, "900 K": -205}}, "undoped_conductivity_over_relaxation_time_1e18_per_ohm_m_s": {"300 K": 0.0044, "600 K": 0.22, "900 K": 1.0}, "undoped_conductivity_over_relaxation_time_by_axis_1e18_per_ohm_m_s": {"a": {"300 K": 0.0064, "600 K": 0.3, "900 K": 1.4}, "b": {"300 K": 0.0034, "600 K": 0.19, "900 K": 0.85}, "c": {"300 K": 0.0034, "600 K": 0.18, "900 K": 0.83}}, "undoped_carriers_of_each_sign_per_cm3": {"300 K": 1.3e+16, "600 K": 8.6e+17, "900 K": 4.7e+18}, "fermi_level_above_the_conduction_band_bottom_eV": {"300 K": [0.01, 0.14, 0.43, null], "600 K": [-0.02, 0.12, 0.42, null], "900 K": [0.01, 0.09, 0.39, null]}, "conductivity_mass_in_electron_masses": {"300 K": [0.12, 0.14, 0.24, null], "600 K": [0.13, 0.15, 0.25, null], "900 K": [0.16, 0.18, 0.26, null]}, "seebeck_mass_in_electron_masses": {"300 K": [0.093, 0.11, 0.27, null], "600 K": [0.11, 0.12, 0.27, null], "900 K": [0.14, 0.15, 0.28, null]}, "highest_power_factor_over_relaxation_time_1e10_W_per_m_K2_s": {"300 K": 1.8, "600 K": 6.7, "900 K": 14}, "doping_at_that_power_factor_per_cm3": {"300 K": 2e+20, "600 K": 2e+20, "900 K": 2e+20}, "seebeck_coefficient_at_that_power_factor_microvolt_per_K": {"300 K": -34, "600 K": -64, "900 K": -91}, "with_a_coefficient_of_at_least_100_microvolt_per_K": {"highest_power_factor_over_relaxation_time_1e10_W_per_m_K2_s": {"300 K": 1.1, "600 K": 3.5, "900 K": 13}, "doping_at_that_power_factor_per_cm3": {"300 K": 3e+18, "600 K": 2e+19, "900 K": 1e+20}, "seebeck_coefficient_at_that_power_factor_microvolt_per_K": {"300 K": -121, "600 K": -100, "900 K": -100}}, "gap_of_these_bands_eV": 0.29}, "structure": {"cell": {"a": 8.416, "b": 8.862, "c": 12.253}, "sites": [["Ag", "8b", 0.25, 0.25, 0], ["Hg", "4a", 0, 0, 0.2178], ["Sn", "4a", 0, 0, 0.7135], ["Te", "8c", 0, 0.2448, 0.8508], ["S", "8d", 0.2366, 0, 0.5963]], "relaxed_in": "r²SCAN+rVV10", "starting_structure": "a calculated one from the Open Quantum Materials Database"}, "ground_state": {"method": "r²SCAN+rVV10", "program": "dft", "energy_above_hull_meV_per_atom": 80, "magnetic_order": "none"}, "notes_on_the_results": {"notes": ["The bands are r²SCAN's, corrected by a fit to HSE06's own levels at 64 k-points. Near the edges the fit misses a point that is left out of it by about 18 meV, on average.", "The bands have a gap of 0.29 eV, against next to no gap or overlap in r²SCAN with spin–orbit coupling. HSE06 was made self-consistent on a thin k-mesh, which can widen a narrow gap by about 0.05 eV.", "Within 0.3 eV of their bottom, the conduction bands have minima at a point near k = (0.03, 0.03, 0) (2 valleys, in one spin–orbit branch). Here k is in the reciprocal axes of the conventional cell. Near the conduction band's bottom the fit misses one of HSE06's own levels by 43 meV, so a valley there may be only the fit's, and the electrons' masses and coefficients may be well off. Valleys with a barrier of under 15 meV between them count as one. Where the coupling parts the spins, a valley that is named for a point may lie beside it.", "If the real crystal has a gap, even HSE06 may leave it too narrow or closed, since the structure was relaxed without one, which can move the bonds that set it.", "The undoped crystal's own electrons and holes change the coefficient by 10 μV/K or more up to 10¹⁸ per cm³ at 600 K and up to 10¹⁹ at 900 K, and the second set's often at heavier doping and lower temperature too. Those values hang on the gap, and on giving electrons and holes the same relaxation time.", "A null Seebeck coefficient at one doping is where the Fermi level would lie over 0.5 eV beyond the gap, which wasn't calculated.", "The highest power factor is sought among the dopings of 10¹⁷ to 10²¹ per cm³ that give the coefficient the carriers' own sign, and leave the Fermi level within 0.5 eV of the gap. At 300, 600 and 900 K it is still rising at one of those limits. At 300, 600 and 900 K its coefficient is under 100 μV/K in size, so the carriers' own conduction of heat would leave a poor thermoelectric."]}, "run_times": {"this_property": ["r²SCAN single point, 2 runs (8 atoms): 10 s (45 k-points) and 29 s (400 k-points) on 4 vCPUs (AMD EPYC).", "r²SCAN single point with band energies, 2 runs (8 atoms, 200 k-points): 20 s (bands at 193 k-points) and 27 s (bands at 550 k-points) on 16 vCPUs (AMD EPYC).", "r²SCAN single point with band energies, 2 runs (8 atoms, 200 k-points): 17 s (bands at 15 k-points) and 23 s (bands at 8 k-points) on 4 vCPUs (AMD EPYC).", "r²SCAN+SOC single point with band energies, 6 runs (8 atoms, 245 k-points): from 24 s (bands at 7 k-points) to 59 s (bands at 127 k-points) on 16 vCPUs (AMD EPYC), summing to 4.5 min.", "Gaussian-process model of a hybrid's correction to the bands, 5 runs: 1 to 2 s each on 4 vCPUs (AMD EPYC), summing to 9 s.", "HSE06+SOC single point with band energies, 4 runs (8 atoms, 16 k-points, light settings): from 2.2 min to 2.5 min (both of those: bands at 13 k-points) on 16 vCPUs (AMD EPYC), summing to 9.3 min.", "BoltzTraP2, band interpolation and Boltzmann transport (8 atoms, 8 bands, 379 irreducible k-points): 20 s on 4 vCPUs (AMD EPYC).", "BoltzTraP2, band interpolation and search for valleys (8 atoms, 8 bands, 379 irreducible k-points): 17 s on 4 vCPUs (AMD EPYC).", "Together these used 4.0 vCPU-hours."]}}